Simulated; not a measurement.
{"formula": "KCaUCl6", "space_group": "P-31c", "property": "effective masses", "method": {"name": "r²SCAN+U without spin–orbit coupling or phonons, as the bare bands' conductivity masses, averaged over each edge's carriers at 300 K", "program": "The DFT code and BoltzTraP2 26.3.1"}, "notes": ["A carrier's mass is the harmonic mean over directions.", "The distance to the next band is the least at one k-point, among the states within 0.1 eV of the edge.", "A density-of-states mass is that of one band with both spins which would hold as many carriers.", "The moments are held in their order, which a real crystal may have lost at 300 K. Another order, even of nearly the same energy, can halve or double a heavy mass.", "Values are capped at 50 mₑ. A heavier mass is only rough, and the interpolation's noise can make it far too light.", "These masses can depend strongly on the U, and with the same U two codes differed by a quarter in one of our tests. Real carriers in such a crystal may hop as small polarons, which are left out.", "In reality an actinide's 5f bands are much changed by spin–orbit coupling and by correlation, which are left out, so the figures for any edge that is made of them are only a rough guide.", "Coordinates of k are in the reciprocal axes of the conventional cell.", "The remaining notes are on the crystal's structure and ground state.", "The ground state's moments on uranium are the spins alone, without the orbital moments that spin–orbit coupling brings. The real moments on uranium, and their order, may be quite different, or they may vanish.", "In our tests on UO₂, CeO₂ and CeF₃, the gap in r²SCAN+U was about 1 to 3 eV too narrow (against the measured gaps in Chen and Kaltsoyannis, J. Phys. Chem. C 126, 11426, 2022; Lukens et al., Chemical Science, 2023; and Itoh et al., Journal of Luminescence, 2009).", "With spin–orbit coupling a gap in r²SCAN+U is usually too narrow, so it needn't be nearer the real one than the gap without.", "r²SCAN+U can choose the wrong magnetic order, or give one to a crystal that really has none."], "caution": "Some of these results are doubtful; see the notes after them.", "structure": {"cell": {"a": 7.222, "c": 13.157}, "sites": [["K", "2b", 0, 0, 0], ["Ca", "2c", "1/3", "2/3", 0.25], ["U", "2d", "2/3", "1/3", 0.25], ["Cl", "12i", 0.0039, 0.3667, 0.1343]], "relaxed_in": "r²SCAN+U (U = 1 eV on uranium)", "starting_structure": "a calculated one from the Alexandria database"}, "values": {"electron_mass_mₑ": 10, "electron_masses_by_direction_mₑ": {"in the ab plane": 7.7, "along c": 27}, "electron_density_of_states_mass_mₑ": 6.9, "effective_density_of_conduction_states_at_300_K_per_cm3": 4.5e+20, "conduction_bottom_at": "M", "distance_to_the_next_conduction_band_of_its_spin_eV": 0.0, "distance_to_the_conduction_bottom_of_the_other_spin_eV": 0.54, "hole_mass_mₑ": "over 50", "hole_masses_by_direction_mₑ": {"in the ab plane": "over 50", "along c": "over 50"}, "hole_density_of_states_mass_mₑ": 42, "effective_density_of_valence_states_at_300_K_per_cm3": 6.8e+21, "valence_top_at": "near k = (0.33, 0.33, 0.03)", "distance_to_the_next_valence_band_of_its_spin_eV": 0.0, "distance_to_the_valence_top_of_the_other_spin_eV": "over 3"}, "ground_state": {"method": "r²SCAN+U", "program": "dft", "energy_above_hull_meV_per_atom": 33, "magnetic_order": "ferromagnetic", "kind_of_order_is_decided_in_this_method": false}, "notes_on_the_results": {"notes": ["The valence band comes within 0.02 eV of its top at M too.", "Holes, whose edge lies at a point near k = (0.33, 0.33, 0.03): 520 mₑ in the ab plane and 1400 along c, with a harmonic mean of 660. Their band comes within 0.02 eV of that edge at M, where the gap counts as direct. Their density-of-states mass, that of one band with both spins which would hold as many carriers as all their valleys do, is 41.7 mₑ. Three bands of one spin meet at the edge, to within 5 meV. The other spin's edge lies about 3.30 eV lower.", "The interpolation failed our checks on a uniform k-mesh of 144 points, so these masses are from one of 320, with any finer points near the band edges.", "A check of the slopes at some points suggests that the interpolation makes the holes about 12% too heavy.", "The remaining notes are on the crystal's structure and ground state.", "The magnetic order is undecided, since the lowest states are too close to rank with confidence. The spins lie 7.2 Å or more apart and hardly couple, so they would be paramagnetic at all but the lowest temperatures."], "on_the_method": {"known_error": "We have no test on magnets or on bands as narrow as its electrons' and holes', whose masses depend strongly on the functional and the U, and whose real carriers often hop as small polarons."}}, "run_times": {"this_property": ["r²SCAN+U single point with band energies, 10 runs (18 atoms, 75 k-points, spin-polarised): from 12 s (bands at 1 k-point) to 3.8 min (bands at 320 k-points) on 16 vCPUs, summing to 17 min.", "BoltzTraP2, band interpolation and Boltzmann transport, 2 runs (18 atoms, 16 bands): 4 s (132 irreducible k-points) and 7 s (39 irreducible k-points) on 4 vCPUs (Intel Xeon).", "Together these used 4.5 vCPU-hours."]}}